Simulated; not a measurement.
{"formula": "Sr3Pt7Si2", "space_group": "R-3m", "property": "relaxed structure and formation energy", "method": {"name": "r²SCAN", "program": "our DFT code", "known_error": "On alloys and other crystals with few anions or none in our tests, it missed measured formation enthalpies by 0.05 eV per atom and volumes by 1.5% on average. Its competing phases and elements may have used any of our builds. Put on one zero, their energies agreed within 0.13 meV per atom in nine of ten, but about one magnetic run in fifty ended in another state."}, "notes": ["A learned potential took the relaxation's first steps, and DFT finished it. No distortion of lower symmetry was looked for, except any that an order of spins or orbitals brings, so the crystal may be unstable against one.", "The values with spin–orbit coupling rest on a further run, with no atom moved. All the others leave it out. In our tests on six compounds, our DFT code and VASP differed by 0.01 eV per atom on average in the coupling's effect on the formation energy.", "The hull is built from a list of measured and predicted phases of these elements, in the same method. Most of those were relaxed by a learned potential and then loosely by DFT, which in a few left the potential's cell as it was.", "In our tests the cohesive energies of 22 transition metals missed by 0.4 eV per atom on average, and a compound carries its elements' errors in proportion.", "The states at the Fermi level are averaged over about 0.1 eV.", "A label such as Sr1 counts that element's sites, in the structure's order.", "The formation energy is relative to fcc Sr (ferromagnetic in r²SCAN, unlike the real metal; the moments lower that metal by about 8 meV per Sr atom), fcc Pt and diamond Si.", "Our list of phases has no other structure of this formula, so none was compared."], "structure": {"cell": {"a": 5.667, "c": 24.589}, "sites": [["Sr", "3a", 0, 0, 0], ["Sr", "6c", 0, 0, 0.1426], ["Pt", "3b", 0, 0, 0.5], ["Pt", "18h", 0.1647, 0.8353, 0.4055], ["Si", "6c", 0, 0, 0.3313]], "relaxed_in": "r²SCAN", "before_relaxation": {"source": "a guess, made by putting other elements into another crystal's structure, and relaxing or resizing it with learned potentials", "space_group": "R-3m", "cell": {"a": 5.655, "c": 24.655}, "sites": [["Sr", "3a", 0, 0, 0], ["Sr", "6c", 0, 0, 0.1427], ["Pt", "3b", 0, 0, 0.5], ["Pt", "18h", 0.166, 0.834, 0.4062], ["Si", "6c", 0, 0, 0.3322]]}}, "values": {"formation_energy_eV_per_atom": -0.987, "energy_above_hull_meV_per_atom": 0, "cohesive_energy_eV_per_atom": 5.53, "band_gap_eV": 0.0, "states_at_fermi_level_per_eV_per_atom": 0.33, "unenhanced_sommerfeld_coefficient_mJ_per_K2_per_mol_of_atoms": 0.77, "density_g_per_cm3": 12.27, "volume_Å3_per_atom": 18.99, "magnetic_order": "none", "formation_energy_with_spin_orbit_eV_per_atom": -0.953, "band_gap_with_spin_orbit_eV": 0.0, "states_at_fermi_level_with_spin_orbit_per_eV_per_atom": 0.35, "dimensions_of_bonding": 3, "is_polar": false, "nearest_neighbours_Å": {"Pt–Si": 2.39, "Pt–Pt": 2.8, "Sr–Si": 3.27, "Sr–Pt": 3.32}, "neighbours": {"Sr1": "6 Si at 3.27 Å, 12 Pt at 3.34 Å and 2 Sr at 3.51 Å", "Sr2": "12 Pt (9 at 3.32 and 3 at 3.35 Å) and 4 Sr (3 at 3.48 and 1 at 3.51 Å)", "Pt1": "6 Pt at 2.83 Å and 6 Sr at 3.32 Å [icosahedron]", "Pt2": "2 Si at 2.39 and 2.44 Å (85° apart), 5 Pt (2 at 2.80, 1 at 2.83 and 2 at 2.87 Å) and 5 Sr (2 at 3.32, 2 at 3.34 and 1 at 3.35 Å)", "Si": "6 Pt (3 at 2.39 and 3 at 2.44 Å), 3 Sr at 3.27 Å and 3 Si at 3.27 Å"}, "lowest_mixture_of_other_formulas": [{"formula": "SrPt2Si", "space_group": "Cmcm", "share_of_atoms": 0.444, "formation_energy_eV_per_atom": -1.045, "structure_is_from": "our own calculations"}, {"formula": "SrPt2", "space_group": "Fd-3m", "share_of_atoms": 0.333, "formation_energy_eV_per_atom": -0.946, "structure_is_from": "the Materials Project"}, {"formula": "SrPt5Si2", "space_group": "Immm", "share_of_atoms": 0.222, "formation_energy_eV_per_atom": -0.874, "structure_is_from": "Alexandria"}], "energy_above_that_mixture_meV_per_atom": -13}, "notes_on_the_results": {"notes": ["The relaxed crystal is itself among the listed phases, one built by analogy with a form of Sr₃Pt₇Zn₂.", "No lower state came from starting with parallel spins."]}, "run_times": {"relaxation_and_ground_state": ["The learned potential PET-MAD, first guess at the structure, which DFT may not use (12 atoms): 11 s on 4 vCPUs (Intel Xeon).", "Our DFT code, r²SCAN single point, 5 runs (12 atoms): from 10 s (196 k-points, light settings) to 22 s (392 k-points) on 4 vCPUs (AMD EPYC), summing to 80 s.", "Our DFT code, r²SCAN relaxation (12 atoms, 196 k-points, 5 steps): 10 s on 16 vCPUs (AMD EPYC).", "Our DFT code, r²SCAN single point with band energies (12 atoms, 196 k-points, bands at 150 k-points): 13 s on 16 vCPUs (AMD EPYC).", "Our DFT code, r²SCAN single point with density of states (12 atoms, 108 k-points, 864-point k-mesh for the density of states): 11 s on 16 vCPUs (AMD EPYC).", "Our DFT code, r²SCAN+SOC single point with density of states (12 atoms, 108 k-points, 864-point k-mesh for the density of states): 33 s on 16 vCPUs (AMD EPYC).", "Together these used 24 vCPU-minutes."]}}